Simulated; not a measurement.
{"formula": "Pd2GaAl8", "space_group": "C2/m", "property": "Bader charges", "method": {"name": "r²SCAN, with Bader's analysis of the density", "program": "our DFT code", "known_error": "In our tests on over 100 crystals, our DFT code's and VASP's mean charges of an element differed by 0.01 e in the median, and by about 0.3 e at most, in perchlorates, where our DFT code's match a calculation with all the electrons."}, "notes": ["A Bader charge is not an oxidation state: in a salt it's usually smaller, and in an alloy it also counts how the atoms share the space.", "Our own script averages the atoms' charges, and gives any maximum of the density on a bond between two like atoms of a non-metal or metalloid to those atoms.", "Electrons between the atoms, as in an electride, count as an atom's unless the density has a maximum there."], "caution": "Some of these results are doubtful; see the notes after them.", "values": {"mean_charges_e": {"Pd": -3.1, "Ga": -1.27, "Al": null}, "mean_basin_volumes_Å3": {"Pd": 29.4, "Ga": 22.2, "Al": 11.4}, "electrons_outside_the_atoms_per_formula_unit": null}, "structure": {"cell": {"a": 6.972, "b": 14.459, "c": 4.746, "beta": 132.64}, "sites": [["Pd", "4g", 0, 0.3442, 0], ["Ga", "2a", 0, 0, 0], ["Al", "4h", 0, 0.1023, 0.5], ["Al", "4i", 0.4418, 0, 0.6904], ["Al", "8j", 0.25, 0.3149, 0.7526]], "relaxed_in": "r²SCAN", "starting_structure": "a calculated one from the Alexandria database"}, "ground_state": {"method": "r²SCAN", "program": "our DFT code", "energy_above_hull_meV_per_atom": 77, "magnetic_order": "none"}, "notes_on_the_results": {"notes": ["The density has maxima away from the nuclei, whose 0.83 electrons per formula unit belong to no atom.", "Some are so faint that a small change of the density could remove them. Al has +1.04 e with them and about +0.93 without, so its charge is not settled.", "The basins leave out 2% of the cell, where the density is under 0.001 electrons per bohr³ or belongs to no atom."]}, "run_times": {"this_property": ["Our DFT code, r²SCAN single point with Bader charges (11 atoms, 540 k-points): 18 s on 16 vCPUs (AMD EPYC)."]}}